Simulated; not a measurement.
{"formula": "CrSe", "space_group": "P6_3/mmc", "property": "surface energy and work function", "of": {"face": "(0 0 0 1)", "termination": "half a plane of Se, with Cr at 1.56 Å beneath it as cut"}, "method": {"name": "r²SCAN on a slab", "program": "dft", "known_error": "In our r²SCAN tests on four faces of Fe and Ni, work functions were 0.25 to 1.0 eV too low, and Fe's mean surface energy matched measurement; other magnets' are untested."}, "notes": ["The slab was started in the crystal's magnetic order, and no other was tried at the face.", "The surface stress is rough: in our test on one face of a metal, it went from 0.8 to 1.9 N/m with the mesh and the thickness.", "The moments are sizes, for each element's outermost atoms, however deep those lie. Each is within a sphere whose radius is about 0.4 of its atom's shortest bond, so a change in that bond at the face changes the value by that alone.", "The cut leaves half of one plane on each side, and a face that ends in a whole plane can have very different values.", "The cut breaks 24.3 Cr–Se (2.68 Å) bonds per nm², for the two new faces together.", "The slab is bare and stoichiometric. A learned potential (PET-OMat) chose its cut and starting positions, from which r²SCAN relaxed it. A reconstruction may have been missed, and no other thickness was tried.", "The remaining notes are on the crystal's structure and ground state.", "A real form can lie above another if it is made at high pressure or temperature. DFT can also misrank two forms, as r²SCAN puts rutile above anatase, and hcp Co above bcc.", "Without a U, r²SCAN can turn an insulating sulfide or selenide with moments into a metal, as r²SCAN did GaV₄S₈ in our tests, though most such metals had no gap in HSE06 either.", "r²SCAN can give a metal moments that are too large, or that the real one lacks, and can choose the wrong order.", "r²SCAN's large moments on Cr made several metals' volumes over 5% too large in our tests.", "r²SCAN puts the magnetic metals Cr, Fe and Co too low in energy beside many of their compounds, so this crystal's energy above the hull may be too high."], "caution": "The crystal's structure or ground state is in some doubt; see the notes after the results.", "values": {"surface_energy_J_per_m2": 0.8, "work_function_eV": 5.01, "tensile_surface_stress_averaged_over_directions_N_per_m": 0.5, "outer_atoms_move_out_from_slab_middle_A": {"Se": -0.18}, "moment_within_spheres_of_topmost_atoms_μB": {"Cr": 3.56}, "their_moment_within_spheres_in_the_crystal_μB": {"Cr": 3.71}}, "structure": {"cell": {"a": 3.779, "c": 6.226}, "sites": [["Cr", "2a", 0, 0, 0], ["Se", "2c", "1/3", "2/3", 0.25]], "relaxed_in": "r²SCAN", "starting_structure": "a measured one from the Crystallography Open Database", "slab": {"atoms": 24, "thickness_A": 18.7, "surface_cell": {"a": 3.78, "b": 6.55, "gamma": 90.0}}}, "ground_state": {"method": "r²SCAN", "program": "dft", "energy_above_hull_meV_per_atom": 38, "magnetic_order": "ferromagnetic"}, "notes_on_the_results": {"notes": ["The remaining notes are on the crystal's structure and ground state.", "Its volume ends 7% larger than in the measured structure from which it began, which is beyond the usual error.", "Another structure of this formula, one built by analogy with a form of MnSe, in space group Fm-3m, lies 9 meV per atom below the crystal.", "The Cr ions lie on a symmetry axis and, by a rough count from the net moment, may have their d level partly filled, and no run started from a Jahn–Teller distortion that alternates from ion to ion. So r²SCAN could have missed a gap that needs such a distortion, or an order of the orbitals or charges."]}, "run_times": {"this_property": ["The learned potential PET-OMat, first guess at the structure, which DFT may not use (4 atoms): 8 s on 4 vCPUs (AMD EPYC).", "The learned potential PET-OMat, screening and relaxations of candidate slabs, 3 runs (at most 96 atoms): from 26 s (1 face) to 2.0 min (13 faces) on 16 vCPUs, summing to 2.9 min.", "r²SCAN relaxation in a fixed cell, 3 runs (spin-polarised, cell with vacuum, 4 steps): from 32 s (16 atoms, 60 k-points) to 1.7 min (32 atoms, 25 k-points) on 16 vCPUs (AMD EPYC), summing to 3.4 min.", "r²SCAN single point, 5 runs (spin-polarised): from 23 s (8 atoms, 1,485 k-points) to 2.1 min (32 atoms, 64 k-points, cell with vacuum) on 16 vCPUs (AMD EPYC), summing to 6.0 min.", "r²SCAN single point (4 atoms, 2,700 k-points, spin-polarised): 1.7 min on 4 vCPUs (AMD EPYC).", "Together these used 3.4 vCPU-hours.", "These runs were for 3 cuts of its faces together."]}}